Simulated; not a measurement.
{"formula": "Sc2O2Se", "space_group": "Fddd", "property": "spin–orbit splittings at the band edges", "method": {"name": "r²SCAN with spin–orbit coupling", "program": "dft", "known_error": "In our tests on 11 semiconductors with no atom heavier than tellurium, r²SCAN's split-off energies were typically 5% under the measured ones (in Carrier and Wei, arXiv:cond-mat/0403409), while its gaps are usually too narrow, and its spin splittings have had only one test against measurement (Sakano et al., arXiv:1205.3005)."}, "notes": ["The bands, and so the gap, were made self-consistent with spin–orbit coupling, with no atom moved.", "The crystal has an inversion, which with time reversal keeps every level twofold, so no band's spins are split.", "The remaining notes are on the crystal's structure and ground state.", "The gap in r²SCAN is typically 20 to 30% too narrow, by our tests."], "caution": "Some of these results are doubtful; see the notes after them.", "structure": {"origin_choice": 2, "cell": {"a": 6.803, "b": 9.052, "c": 9.418}, "sites": [["Sc", "16f", 0.125, 0.4361, 0.125], ["O", "16g", 0.125, 0.125, 0.49], ["Se", "8a", 0.125, 0.125, 0.125]], "relaxed_in": "r²SCAN", "starting_structure": "a calculated one from the Alexandria database"}, "values": {"r²SCAN_gap_without_the_coupling_eV": 2.18, "r²SCAN_gap_with_the_coupling_eV": 2.14, "valence_top_at": "Γ", "conduction_bottom_at": "Γ", "valence_spin_splitting_meV": 0, "valence_spin_splitting_coefficient_α_eV_Å": 0, "conduction_spin_splitting_meV": 0, "conduction_spin_splitting_coefficient_α_eV_Å": 0}, "ground_state": {"method": "r²SCAN", "program": "dft", "energy_above_hull_meV_per_atom": 45, "magnetic_order": "none"}, "notes_on_the_results": {"notes": ["Without the coupling, the valence edge at Γ has three levels within 519 meV. With it, the second pair of levels there lies 306 meV lower than the first, and the third 634 meV lower. The closest fit to one threefold level has a split-off energy of 315 meV. That doesn't count as a value, since levels so far apart may be unrelated, and fit by chance.", "Without the coupling, the conduction edge isn't a threefold level that lies clear of the other bands, so it gets no split-off energy.", "The remaining notes are on the crystal's structure and ground state.", "Another structure of this formula, one built by analogy with a form of Sc₂O₂S, in space group P6_3/mmc, lies 45 meV per atom below the crystal."]}, "run_times": {"this_property": ["r²SCAN+SOC single point with band energies (10 atoms, 4×4×4 k-mesh, with a search for the band edges over many further k-points): 8 s on 16 vCPUs (AMD EPYC)."]}}